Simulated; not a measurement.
{"formula": "Cs3LiPu2Br9", "space_group": "P-3m1", "property": "plasma frequency and Fermi velocity", "method": {"name": "r²SCAN+U (U = 1 eV on Pu)", "program": "The DFT code and BoltzTraP2 26.3.1", "known_error": "In our tests on 28 metals, its plasma frequencies missed the measured ones by 13% in the median and were mostly too high, most of all in the magnets Fe and FeSn, at 1.7 and 2.6 times the measured."}, "notes": ["BoltzTraP2 interpolated the bands from 320 irreducible k-points. The sums over the Fermi surface are at 300 K, without spin–orbit coupling, averaged over magnetic domains. The plasma frequency is Drude's, unscreened. All electrons are taken to have one mean free path λ, which isn't calculated. Correlations that make electrons heavier are left out.", "In reality an actinide's 5f bands are much changed by spin–orbit coupling and by correlation, which are left out, so these figures are only a rough guide wherever those bands reach the Fermi level.", "These figures depend on the U, and this method can leave a real Mott insulator metallic.", "These are the figures of the magnetic order that is given, and can change much with that order.", "The remaining notes are on the crystal's structure and ground state.", "In our tests, r²SCAN+U put plutonium's dihalides, Pu₂Cl₅ and Pu₂Br₅ 40 to 110 meV per atom below mixtures of the metal and the trihalide. That is doubtful, since a study of the phase diagram of Pu and PuCl₃ found no lower chloride (Los Alamos report LADC-5728).", "The ground state's moments on plutonium are the spins alone, without the orbital moments that spin–orbit coupling brings. The real moments on plutonium, and their order, may be quite different, and in many such metals they vanish.", "r²SCAN+U can choose the wrong magnetic order, or give one to a crystal that really has none."], "caution": "Some of these results are doubtful; see the notes after them.", "values": {"plasma_frequency_eV": 0.28, "rms_fermi_velocity_1e5_m_per_s": 0.52, "resistivity_times_mean_free_path_1e-16_ohm_m2": 354, "lowest_plasma_frequency_eV": 0.12, "highest_plasma_frequency_eV": 0.33, "resistivity_times_mean_free_path_along_best_axis_1e-16_ohm_m2": 256, "resistivity_times_mean_free_path_along_worst_axis_1e-16_ohm_m2": null, "spin_polarisation_of_current_percent": 100}, "structure": {"cell": {"a": 8.084, "c": 9.935}, "sites": [["Cs", "1a", 0, 0, 0], ["Cs", "2d", "1/3", "2/3", 0.3447], ["Li", "1b", 0, 0, 0.5], ["Pu", "2d", "1/3", "2/3", 0.8156], ["Br", "3e", 0.5, 0, 0], ["Br", "6i", 0.1598, 0.8402, 0.661]], "relaxed_in": "r²SCAN+U (U = 1 eV on Pu)", "starting_structure": "a calculated one from the Alexandria database"}, "ground_state": {"method": "r²SCAN+U", "program": "dft", "energy_above_hull_meV_per_atom": 0, "magnetic_order": "ferromagnetic", "kind_of_order_is_decided_in_this_method": false}, "notes_on_the_results": {"notes": ["The plasma frequency is 0.33 eV in the ab plane and 0.12 along c, with a root mean square of 0.28.", "The resistivity times λ is 256 × 10⁻¹⁶ Ω m² in the ab plane and 1500 along c, with a harmonic mean of 354. A product of over 999 isn't given as a value, since it is only rough, and the k-mesh's noise can make it far too low.", "The mean plasma frequency is 0.28 eV for the majority spin and 0.00 eV for the minority spin, which add in squares. In these sums the two spins have 0.41 and 0.00 states per eV and atom. With one relaxation time, the current's spin polarisation is 100%, in favour of the majority spin.", "A plasma frequency under 0.2 eV may be mostly the k-mesh's noise.", "The remaining notes are on the crystal's structure and ground state.", "The lowest calculated mixture of competing phases rests on the fitted energy of Pu, with which that metal's compounds can be off by 1 eV for each of its atoms. Alloys and other metal-rich compounds of Pu are left out in r²SCAN+U, and one of them might lower the mixture.", "The magnetic order is undecided, since the lowest states are too close to rank with confidence.", "An order of the f orbitals strains the crystal by up to 0.4% and shifts atoms by up to 0.03 Å, which is averaged out in the structure that is given.", "The ground state's Fermi level lies about 0.2 eV above a gap of about 0.9 eV, with 1 electron between them for every 15 atoms, and about 0.1 eV below a gap of about 0.6 eV, with 1 hole between them for every 15 atoms.", "The crystal comes out as a metal with its U, which suits insulators: a U favours moments, and an order of charges or orbitals that would open a gap can be missed."]}, "run_times": {"this_property": ["r²SCAN+U single point with band energies, 5 runs (15 atoms, 144 k-points, spin-polarised): from 2.8 min (bands at 46 k-points) to 12 min (bands at 320 k-points) on 16 vCPUs (Intel Xeon), summing to 40 min.", "BoltzTraP2, band interpolation and Boltzmann transport, 3 runs (15 atoms, 2 bands): from 2 s (46 irreducible k-points) to 2 s (320 irreducible k-points) on 4 vCPUs (Intel Xeon), summing to 6 s.", "Together these used 11 vCPU-hours."]}}